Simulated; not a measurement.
{"formula": "TiAl", "space_group": "P4/mmm", "property": "magnetic order and moments", "units": {"net spin moment": "μB per formula unit", "spin moment of Ti": "μB"}, "notes": ["An atom's calculated moment is the spin within a sphere whose radius is about 0.4 of its shortest bond. That isn't what is measured: in an ionic crystal it leaves out part of the ion's spin, a tenth in one test. So no difference from a measured moment is worked out.", "A ground state's magnetic order is among collinear orders.", "A ground state's net spin moment is of the spins alone.", "A ground state's spin moment of Ti is of the spin within an atomic sphere.", "A hybrid's magnetic order is among a few collinear orders from r²SCAN's search.", "The starting structure is a calculated one from the Materials Project, with 2 atoms in the primitive cell.", "Each ground state has the lowest of a few collinear magnetic orders, which needn't be the real crystal's.", "A method without structure_from relaxed the crystal itself. Its time sums all of its runs on this crystal, with any search of magnetic orders. A method with structure_from starts from that ground state, whose runs its time leaves out, and so does one with relaxed_again_from, which then relaxes the crystal by its own method. Runs on elements and free atoms, which many crystals share, are mostly left out too. Machines differ, so like runs' times can differ severalfold. K-points are counted before symmetry."], "calculated": {"the local density approximation": [{"method": "LDA", "program": "our DFT code", "values": {"magnetic order": "none", "net spin moment": 0.0, "spin moment of Ti": 0.0}, "vCPU_hours": 0.08, "longest_run": "Our DFT code, LDA relaxation (2 atoms, 2,916 k-points, 5 steps): 13 s on 4 vCPUs (Intel Xeon)"}], "GGAs": [{"method": "AM05", "program": "VASP 6.6.1", "values": {"magnetic order": "none", "net spin moment": 0.0, "spin moment of Ti": 0.0}}, {"method": "BLYP", "program": "our DFT code", "values": {"magnetic order": "none", "net spin moment": 0.0, "spin moment of Ti": 0.0}, "vCPU_hours": 0.23, "longest_run": "Our DFT code, BLYP relaxation (2 atoms, 2,700 k-points, spin-polarised, 5 steps): 57 s on 4 vCPUs (Intel Xeon)"}, {"method": "PBE", "program": "our DFT code", "values": {"magnetic order": "none", "net spin moment": 0.0, "spin moment of Ti": 0.0}, "vCPU_hours": 0.12, "longest_run": "Our DFT code, PBE relaxation (2 atoms, 2,700 k-points, spin-polarised, 5 steps): 26 s on 4 vCPUs (AMD EPYC)"}, {"method": "PBEsol", "program": "our DFT code", "values": {"magnetic order": "none", "net spin moment": 0.0, "spin moment of Ti": 0.0}, "vCPU_hours": 0.12, "longest_run": "Our DFT code, PBEsol single point (4 atoms, 864 k-points, spin-polarised, light settings): 22 s on 4 vCPUs (Intel Xeon)"}, {"method": "revPBE", "program": "our DFT code", "values": {"magnetic order": "none", "net spin moment": 0.0, "spin moment of Ti": 0.0}, "vCPU_hours": 0.15, "longest_run": "Our DFT code, revPBE relaxation (2 atoms, 2,700 k-points, spin-polarised, 6 steps): 29 s on 4 vCPUs (AMD EPYC)"}, {"method": "RPBE", "program": "our DFT code", "values": {"magnetic order": "none", "net spin moment": 0.0, "spin moment of Ti": 0.0}, "vCPU_hours": 0.2, "longest_run": "Our DFT code, RPBE relaxation (2 atoms, 2,700 k-points, spin-polarised, 5 steps): 62 s on 4 vCPUs (Intel Xeon)"}], "GGAs with dispersion forces": [{"method": "BEEF-vdW", "program": "VASP 6.6.1", "values": {"magnetic order": "none", "net spin moment": 0.0, "spin moment of Ti": 0.0}}, {"method": "optB86b-vdW", "program": "VASP 6.6.1", "values": {"magnetic order": "none", "net spin moment": 0.0, "spin moment of Ti": 0.0}}, {"method": "optB88-vdW", "program": "VASP 6.6.1", "values": {"magnetic order": "none", "net spin moment": 0.0, "spin moment of Ti": 0.0}}, {"method": "PBE+D3", "program": "our DFT code", "values": {"magnetic order": "none", "net spin moment": 0.0, "spin moment of Ti": 0.0}, "vCPU_hours": 0.16, "longest_run": "Our DFT code, PBE+D3 relaxation (2 atoms, 2,700 k-points, spin-polarised, 6 steps): 37 s on 4 vCPUs (Intel Xeon)"}, {"method": "rev-vdW-DF2", "program": "VASP 6.6.1", "values": {"magnetic order": "none", "net spin moment": 0.0, "spin moment of Ti": 0.0}}, {"method": "revPBE+D3", "program": "our DFT code", "values": {"magnetic order": "none", "net spin moment": 0.0, "spin moment of Ti": 0.0}, "vCPU_hours": 0.2, "longest_run": "Our DFT code, revPBE+D3 relaxation (2 atoms, 2,700 k-points, spin-polarised, 6 steps): 39 s on 4 vCPUs (Intel Xeon)"}, {"method": "rVV10", "program": "VASP 6.6.1", "values": {"magnetic order": "none", "net spin moment": 0.0, "spin moment of Ti": 0.0}}, {"method": "vdW-DF-cx", "program": "VASP 6.6.1", "values": {"magnetic order": "none", "net spin moment": 0.0, "spin moment of Ti": 0.0}}, {"method": "vdW-DF2", "program": "VASP 6.6.1", "values": {"magnetic order": "none", "net spin moment": 0.0, "spin moment of Ti": 0.0}}, {"method": "vdW-DF3-opt2", "program": "VASP 6.6.1", "values": {"magnetic order": "none", "net spin moment": 0.0, "spin moment of Ti": 0.0}}], "meta-GGAs": [{"method": "LAK", "program": "VASP 6.6.1", "qualified_as": {"net spin moment": "in its own antiferromagnetic order"}, "values": {"magnetic order": "antiferromagnetic", "net spin moment": 0.0, "spin moment of Ti": 0.61}}, {"method": "MS2", "program": "VASP 6.6.1", "qualified_as": {"magnetic order": "undecided", "net spin moment": "in its own antiferromagnetic order"}, "notes": ["In our tests on magnetic metals, MS2's runs in VASP on one structure settled in states up to 0.17 eV per atom apart."], "values": {"magnetic order": "antiferromagnetic", "net spin moment": 0.0, "spin moment of Ti": 0.37}}, {"method": "OFR2", "program": "VASP 6.6.1", "values": {"magnetic order": "none", "net spin moment": 0.0, "spin moment of Ti": 0.0}}, {"method": "revTPSS", "program": "VASP 6.6.1", "values": {"magnetic order": "none", "net spin moment": 0.0, "spin moment of Ti": 0.0}}, {"method": "r²SCAN", "program": "our DFT code", "qualified_as": {"magnetic order": "undecided", "net spin moment": "in its own antiferromagnetic order"}, "values": {"magnetic order": "antiferromagnetic", "net spin moment": 0.0, "spin moment of Ti": 0.36}, "vCPU_hours": 0.77, "longest_run": "Our DFT code, r²SCAN relaxation (4 atoms, 3,200 k-points, spin-polarised, 5 steps): 82 s on 16 vCPUs (Intel Xeon)"}, {"method": "r²SCAN", "program": "VASP 6.6.1", "qualified_as": {"magnetic order": "undecided", "net spin moment": "in its own antiferromagnetic order"}, "values": {"magnetic order": "antiferromagnetic", "net spin moment": 0.0, "spin moment of Ti": 0.4}}, {"method": "r²SCAN+D3", "program": "our DFT code", "values": {"magnetic order": "none", "net spin moment": 0.0, "spin moment of Ti": 0.0}, "vCPU_hours": 0.6, "longest_run": "Our DFT code, r²SCAN+D3 relaxation (2 atoms, 2,700 k-points, spin-polarised, 7 steps): 2.4 min on 4 vCPUs (Intel Xeon)"}, {"method": "r²SCAN+D4", "program": "our DFT code", "qualified_as": {"magnetic order": "undecided", "net spin moment": "in its own antiferromagnetic order"}, "values": {"magnetic order": "antiferromagnetic", "net spin moment": 0.0, "spin moment of Ti": 0.32}, "vCPU_hours": 0.65, "longest_run": "Our DFT code, r²SCAN+D4 relaxation (2 atoms, 2,700 k-points, spin-polarised, 5 steps): 2.3 min on 4 vCPUs (Intel Xeon)"}, {"method": "r²SCAN+rVV10", "program": "our DFT code", "qualified_as": {"magnetic order": "undecided", "net spin moment": "in its own antiferromagnetic order"}, "values": {"magnetic order": "antiferromagnetic", "net spin moment": 0.0, "spin moment of Ti": 0.31}, "vCPU_hours": 0.92, "longest_run": "Our DFT code, r²SCAN+rVV10 relaxation (4 atoms, 3,200 k-points, spin-polarised, 5 steps): 97 s on 16 vCPUs (Intel Xeon)"}, {"method": "SCAN", "program": "VASP 6.6.1", "qualified_as": {"net spin moment": "in its own antiferromagnetic order"}, "values": {"magnetic order": "antiferromagnetic", "net spin moment": 0.0, "spin moment of Ti": 0.72}}], "hybrid functionals": [{"method": "B3LYP", "program": "our DFT code", "qualified_as": {"magnetic order": "undecided", "net spin moment": "in its own antiferromagnetic order"}, "values": {"magnetic order": "antiferromagnetic", "net spin moment": 0.0, "spin moment of Ti": 0.98}, "vCPU_hours": 9.1, "longest_run": "Our DFT code, B3LYP single point (4 atoms, 864 k-points, spin-polarised): 16 min on 16 vCPUs (Intel Xeon)"}, {"method": "HSE06", "program": "our DFT code", "qualified_as": {"magnetic order": "undecided", "net spin moment": "in its own antiferromagnetic order"}, "values": {"magnetic order": "antiferromagnetic", "net spin moment": 0.0, "spin moment of Ti": 1.02}, "vCPU_hours": 5.7, "longest_run": "Our DFT code, HSE06 relaxation (4 atoms, 864 k-points, spin-polarised, 4 steps): 9.0 min on 16 vCPUs (AMD EPYC)"}, {"method": "HSE06+D3", "program": "our DFT code", "qualified_as": {"magnetic order": "undecided", "net spin moment": "in its own antiferromagnetic order"}, "values": {"magnetic order": "antiferromagnetic", "net spin moment": 0.0, "spin moment of Ti": 0.95}, "vCPU_hours": 6.7, "longest_run": "Our DFT code, HSE06+D3 relaxation (4 atoms, 864 k-points, spin-polarised, 5 steps): 8.9 min on 16 vCPUs (AMD EPYC)"}, {"method": "HSEsol", "program": "our DFT code", "qualified_as": {"magnetic order": "undecided", "net spin moment": "in its own antiferromagnetic order"}, "values": {"magnetic order": "antiferromagnetic", "net spin moment": 0.0, "spin moment of Ti": 0.93}, "vCPU_hours": 5.7, "longest_run": "Our DFT code, HSEsol relaxation (4 atoms, 864 k-points, spin-polarised, 4 steps): 8.2 min on 16 vCPUs (AMD EPYC)"}, {"method": "PBE0", "program": "our DFT code", "qualified_as": {"magnetic order": "undecided", "net spin moment": "in its own antiferromagnetic order"}, "values": {"magnetic order": "antiferromagnetic", "net spin moment": 0.0, "spin moment of Ti": 1.06}, "vCPU_hours": 5.5, "longest_run": "Our DFT code, PBE0 relaxation (4 atoms, 864 k-points, spin-polarised, 4 steps): 9.6 min on 16 vCPUs (AMD EPYC)"}, {"method": "r²SCAN0", "program": "our DFT code", "qualified_as": {"magnetic order": "undecided", "net spin moment": "in its own antiferromagnetic order"}, "values": {"magnetic order": "antiferromagnetic", "net spin moment": 0.0, "spin moment of Ti": 1.21}, "vCPU_hours": 6.7, "longest_run": "Our DFT code, r²SCAN0 relaxation (4 atoms, 864 k-points, spin-polarised, 4 steps): 12 min on 16 vCPUs (Intel Xeon)"}, {"method": "r²SCANh", "program": "our DFT code", "qualified_as": {"magnetic order": "undecided", "net spin moment": "in its own antiferromagnetic order"}, "values": {"magnetic order": "antiferromagnetic", "net spin moment": 0.0, "spin moment of Ti": 1.01}, "vCPU_hours": 4.2, "longest_run": "Our DFT code, r²SCANh relaxation (4 atoms, 864 k-points, spin-polarised, 4 steps): 8.4 min on 16 vCPUs (Intel Xeon)"}]}}